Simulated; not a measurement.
{"formula": "Zr3CoNiAuAl3", "space_group": "P-6", "property": "magnetic moments under pressure", "method": {"name": "r²SCAN, from cells of slightly less and more volume with the shape and atoms relaxed, at 0 K", "program": "dft", "known_error": "In our tests of r²SCAN on three strongly magnetic metals, the net moment's fall with pressure was within 12% of the measured one in two of them, but three times too small in YFe₂, and in 29 crystals whose d ln m/d ln V was 1 or more, another meta-GGA found no magnetic order in half, and typically differed by a factor of two in the rest."}, "notes": ["The values leave out spin–orbit coupling."], "caution": "The crystal's structure or ground state is in some doubt; see the notes after the results.", "structure": {"cell": {"a": 7.06, "c": 3.475}, "sites": [["Zr", "3j", 0.3059, 0.0554, 0], ["Co", "1b", 0, 0, 0.5], ["Ni", "1c", "1/3", "2/3", 0], ["Au", "1f", "2/3", "1/3", 0.5], ["Al", "3k", 0.0866, 0.6629, 0.5]], "relaxed_in": "r²SCAN", "starting_structure": "a calculated one from the Open Quantum Materials Database"}, "values": {"log_moment_slope_with_log_volume": 19.8, "hydrostatic_bulk_modulus_GPa": 140}, "ground_state": {"method": "r²SCAN", "program": "dft", "energy_above_hull_meV_per_atom": 0, "magnetic_order": "antiferromagnetic", "kind_of_order_is_decided_in_this_method": false}, "notes_on_the_results": {"notes": ["With 2% less and more volume (steps of 0.02 in ln V), and the shape and atoms relaxed, in the same magnetic order, the pressure changes by +2.93 and −2.68 GPa, which is a bulk modulus of 140 GPa. Each 1% of volume changes a by 0.33% and c by 0.34%.", "The integral of the spin density's size, which is 0.09 μB per atom, changes by −46.94% when squeezed and by +32.46% when stretched, so d ln m/d ln V is 19.85.", "The remaining notes are on the crystal's structure and ground state.", "The magnetic order is undecided, since the lowest states are too close to rank with confidence. DFT often gives a metal weak moments that the real one lacks, so this one's may not be real."]}, "run_times": {"this_property": ["r²SCAN relaxation in a fixed cell, 8 runs (18 atoms, 288 k-points, spin-polarised): from 2.4 min (1 step) to 3.5 min (3 steps) on 16 vCPUs, summing to 24 min."]}}